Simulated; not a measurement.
{"formula": "As", "space_group": "R-3m", "property": "Seebeck coefficient against doping and temperature", "of": {"carriers": "electrons"}, "method": {"name": "Boltzmann equation at a constant relaxation time, on r²SCAN's bands with spin–orbit coupling and without rVV10", "program": "The DFT code and BoltzTraP2 26.3.1", "known_error": "In our tests on six undoped semimetals at 300 K, it had the wrong sign in four, and missed the measured coefficients by 9 to 177 μV/K. In later tests with the DFT code on ScAs and WSi₂, whose bands overlap by over 1 eV, it had the right signs, and missed their small coefficients by up to 7 μV/K. Our only test on a doped crystal whose bands overlap by over 0.1 eV in r²SCAN was Cu₃SbSe₄, which is really a semiconductor, and there it missed measured coefficients by up to 340 μV/K."}, "notes": ["BoltzTraP2 interpolated the bands from 639 k-points that symmetry leaves distinct, and misses further points near the edges by about 9 meV.", "Each mass is that of one parabolic band with as many electrons and the same conductivity or Seebeck coefficient. Those are of the electrons alone, and count the undoped crystal's own among them.", "The values without an axis are for grains of all orientations side by side.", "While one sign of carrier conducts, the coefficient depends on how the relaxation time changes with energy, and not on its length. The second set of values has scattering in proportion to the density of states, which in doped crystals missed measurements by more, nearly always falling short, and sometimes had the wrong sign. Among undoped semimetals it had the measured sign in CoSi, NbP, NbAs, TaAs and ScAs, but on r²SCAN's bands not in Fe₂VAl.", "Doping only moves the Fermi level in the static crystal's bands, which is crude at 10²¹ per cm³. Phonon drag and polarons are left out, and whether the crystal can be so doped or so heated isn't calculated."], "caution": "Some of these results are doubtful; see the notes after them.", "values": {"net_doping_per_cm3": [1e+18, 1e+19, 1e+20, 1e+21], "seebeck_coefficient_microvolt_per_K": {"300 K": [12, 12, 11, -22], "600 K": [18, 18, 17, -42], "900 K": [17, 16, 12, -56]}, "seebeck_coefficient_with_scattering_by_density_of_states_microvolt_per_K": {"300 K": [5, 5, 4, 7], "600 K": [10, 10, 10, 11], "900 K": [14, 14, 14, 13]}, "seebeck_coefficient_by_axis_microvolt_per_K": {"a": {"300 K": [19, 19, 19, -23], "600 K": [31, 31, 29, -45], "900 K": [32, 32, 28, -56]}, "c": {"300 K": [-5, -5, -4, -19], "600 K": [-10, -10, -10, -38], "900 K": [-19, -19, -21, -56]}}, "conductivity_over_relaxation_time_1e18_per_ohm_m_s": {"300 K": [130, 130, 120, 120], "600 K": [130, 130, 120, 130], "900 K": [130, 130, 130, 140]}, "conductivity_over_relaxation_time_by_axis_1e18_per_ohm_m_s": {"a": {"300 K": [130, 130, 120, 110], "600 K": [130, 130, 120, 120], "900 K": [140, 140, 130, 130]}, "c": {"300 K": [120, 120, 120, 150], "600 K": [120, 120, 120, 160], "900 K": [120, 120, 120, 160]}}, "undoped_seebeck_coefficient_microvolt_per_K": {"300 K": 12, "600 K": 18, "900 K": 17}, "undoped_seebeck_coefficient_with_scattering_by_density_of_states_microvolt_per_K": {"300 K": 5, "600 K": 10, "900 K": 14}, "undoped_seebeck_coefficient_by_axis_microvolt_per_K": {"a": {"300 K": 19, "600 K": 31, "900 K": 32}, "c": {"300 K": -5, "600 K": -10, "900 K": -19}}, "undoped_conductivity_over_relaxation_time_1e18_per_ohm_m_s": {"300 K": 130, "600 K": 130, "900 K": 130}, "undoped_conductivity_over_relaxation_time_by_axis_1e18_per_ohm_m_s": {"a": {"300 K": 130, "600 K": 130, "900 K": 140}, "c": {"300 K": 120, "600 K": 120, "900 K": 120}}, "undoped_carriers_of_each_sign_per_cm3": {"300 K": 3e+20, "600 K": 3.2e+20, "900 K": 3.7e+20}, "fermi_level_above_the_conduction_band_bottom_eV": {"300 K": [0.32, 0.32, 0.34, 0.57], "600 K": [0.32, 0.32, 0.35, 0.56], "900 K": [0.32, 0.32, 0.35, 0.54]}, "conductivity_mass_in_electron_masses": {"300 K": [0.16, 0.17, 0.17, 0.24], "600 K": [0.17, 0.17, 0.18, 0.24], "900 K": [0.19, 0.19, 0.19, 0.23]}, "seebeck_mass_in_electron_masses": {"300 K": [0.45, 0.45, 0.47, 0.89], "600 K": [0.49, 0.49, 0.51, 1.0], "900 K": [0.59, 0.59, 0.61, 1.1]}, "highest_power_factor_over_relaxation_time_1e10_W_per_m_K2_s": {"300 K": 5.6, "600 K": 23, "900 K": 46}, "doping_at_that_power_factor_per_cm3": {"300 K": 1e+21, "600 K": 1e+21, "900 K": 1e+21}, "seebeck_coefficient_at_that_power_factor_microvolt_per_K": {"300 K": -22, "600 K": -42, "900 K": -56}, "overlap_of_these_bands_eV": 0.58}, "structure": {"cell": {"a": 3.76, "c": 10.75}, "sites": [["As", "6c", 0, 0, 0.2259]], "relaxed_in": "r²SCAN+rVV10", "starting_structure": "a measured one from the Crystallography Open Database"}, "ground_state": {"method": "r²SCAN+rVV10", "program": "dft", "energy_above_hull_meV_per_atom": 0, "magnetic_order": "none"}, "notes_on_the_results": {"notes": ["The undoped crystal's own electrons and holes change the coefficient by 10 μV/K or more up to 10²⁰ per cm³ at 300 K, up to 10²¹ at 600 K and up to 10²¹ at 900 K, and the second set's often at heavier doping and lower temperature too. Those values, of which some even have their sign reversed, hang on the overlap, and on giving electrons and holes the same relaxation time. r²SCAN can close a real gap. HSE06 gives these bands no gap.", "The bands have an overlap of 0.58 eV, against an overlap of 0.60 eV without spin–orbit coupling. A narrow gap or an overlap can change much with the method, and these results with it.", "Within 0.3 eV of their bottom, the conduction bands have minima at the zone-boundary point k = (0.5, 0, 0.5) (3 valleys). Here k is in the reciprocal axes of the conventional cell. Valleys with a barrier of under 15 meV between them count as one.", "If the real crystal has a gap, even HSE06 may leave it too narrow or closed, since the structure was relaxed without one, which can move the bonds that set it.", "The undoped values hang on the overlap, and the coefficient above all on the assumption that electrons and holes have the same relaxation time.", "The highest power factor is sought among the dopings of 10¹⁷ to 10²¹ per cm³ that give the coefficient the carriers' own sign, and leave the Fermi level within 0.5 eV of the overlap. At 300, 600 and 900 K it is still rising at one of those limits. At 300, 600 and 900 K its coefficient is under 100 μV/K in size, so the carriers' own conduction of heat would leave a poor thermoelectric."]}, "run_times": {"this_property": ["r²SCAN single point, 2 runs (2 atoms): 5 s (6×6×6 k-mesh) and 11 s (5,488 k-points) on 4 vCPUs.", "r²SCAN single point with band energies, 4 runs (2 atoms, 11×11×11 k-mesh): from 5 s (bands at 53 k-points) to 12 s (bands at 1,852 k-points) on 4 vCPUs (AMD EPYC), summing to 30 s.", "r²SCAN+SOC single point with band energies, 2 runs (2 atoms, 11×11×11 k-mesh): 15 s (bands at 111 k-points) and 19 s (bands at 266 k-points) on 4 vCPUs (AMD EPYC).", "r²SCAN+SOC single point with band energies (2 atoms, 11×11×11 k-mesh, bands at 298 k-points): 8 s on 16 vCPUs (AMD EPYC).", "BoltzTraP2, band interpolation and Boltzmann transport (2 atoms, 4 bands, 639 irreducible k-points): 11 s on 4 vCPUs (AMD EPYC).", "BoltzTraP2, band interpolation and search for valleys (2 atoms, 4 bands, 639 irreducible k-points): 8 s on 4 vCPUs (AMD EPYC).", "Together these used 8.7 vCPU-minutes."]}}